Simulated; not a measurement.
{"formula": "NbW4Cr", "space_group": "P4/mmm", "property": "orbital make-up of the electronic states", "method": {"name": "r²SCAN, with Löwdin's projections of the states", "program": "our DFT code", "known_error": "In our tests on 61 crystals, our DFT code and VASP agreed within 0.05 eV on a centre and 1 point on a share nine times in ten, but another choice of orbitals often changes a share by 10 to 60% of itself, and typically moves a centre by 0.1 eV, or by 0.3 for an early metal's d and 0.7 for a metal's p."}, "notes": ["Our DFT code projects the states on free atoms' orbitals, made orthogonal by Löwdin's method, and our own script averages over energy, so counts and shares are approximate.", "A shell's centre is the mean energy of the middle 80% of its filled states, over all its element's atoms, and its marks are the means around their 10% and 90% points. Its count includes its share of the bonds, so a formally empty shell has one too.", "Energies are from the Fermi level, and states are counted down to −17 eV. A shell may have gaps between its marks, so its centre is a mean and needn't be a level. Weight in a distant band can pull a mark far out, and the centre too.", "Densities of states are of both spins, and are converged to about 5%, except beside narrow peaks and in dips. Those at the Fermi level are averaged over about 0.1 eV, so beside a steep edge they take in its tail.", "The rest of the states lies in shells that aren't named, such as most elements' outer s, or in no orbital, as between the atoms. Most metals' empty p shells aren't projected on, so their neighbours' counts and shares take in part of that weight.", "These states are calculated without spin–orbit coupling, which would split W 5d.", "The remaining notes are on the crystal's structure and ground state.", "r²SCAN puts the magnetic metals Cr, Fe and Co too low in energy beside many of their compounds, so one that has been made can seem unstable, most of all where that element is among its competing phases."], "values": {"filled_shells": {"Nb 4d": {"electrons_per_atom": 4.3, "centre_eV": -2.54, "lower_mark_eV": -4.8, "upper_mark_eV": -0.9}, "W 5d": {"electrons_per_atom": 4.9, "centre_eV": -2.83, "lower_mark_eV": -4.9, "upper_mark_eV": -1.0}, "Cr 3d": {"electrons_per_atom": 5.2, "centre_eV": -2.19, "lower_mark_eV": -4.4, "upper_mark_eV": -0.8}}, "states_at_the_fermi_level_per_eV_per_atom": 0.43, "mean_states_per_eV_per_atom_in_ranges_from_the_fermi_level": {"−1.5 to 0 eV": 0.85, "−0.3 to 0 eV": 0.42, "0 to 0.3 eV": 0.51, "0 to 1.5 eV": 0.82}, "shares_at_the_fermi_level_percent": {"W 5d": 49, "Cr 3d": 24, "Nb 4d": 10, "the rest": 17}, "states_at_the_fermi_level_per_eV_per_atom_of_its_element": {"Nb 4d": 0.27, "W 5d": 0.32, "Cr 3d": 0.62}}, "structure": {"cell": {"a": 3.138, "c": 9.447}, "sites": [["Nb", "1a", 0, 0, 0], ["W", "2g", 0, 0, 0.3429], ["W", "2h", 0.5, 0.5, 0.1761], ["Cr", "1d", 0.5, 0.5, 0.5]], "relaxed_in": "r²SCAN", "starting_structure": "a calculated one from the Alexandria database"}, "ground_state": {"method": "r²SCAN", "program": "our DFT code", "energy_above_hull_meV_per_atom": 106, "magnetic_order": "none"}, "notes_on_the_results": {"notes": ["Within 1.5 eV of the Fermi level the density of states, per eV and atom and averaged over about 0.1 eV, is highest (1.68) at −1.45 eV. Within 1.5 eV of the Fermi level it is lowest (0.40) at −0.35 eV."]}, "run_times": {"this_property": ["Our DFT code, r²SCAN single point with density of states (6 atoms, 484 k-points, 3,087-point k-mesh for the density of states): 61 s on 4 vCPUs (Intel Xeon)."]}}